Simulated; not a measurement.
{"material": "amorphous SiO₂/largely crystalline HfO₂ with an oxide layer of Ta, at 10.9×10¹⁴ cations/cm²", "family": "thinner and thicker dipole layers between amorphous silica and largely crystalline hafnia", "design": {"dopant": "Ta", "codopant": null, "share": 50, "cations": 12}, "added_cations_1e14_per_cm2": {"Ta": 10.88}, "method": "Learned potentials made this structure. NEP89 quenched the two films, and PET-MAD relaxed them, and then, with every mass set to 25 u, melted the middle of the stack at 5000 K, held it at 3200 K for 4.5 ps, cooled it to 1400 K in 9 ps and then to 100 K, and relaxed it. r²SCAN at 500 eV (PAW, Γ point, dipole correction) then relaxed it for up to 12 steps, towards 0.12 eV/Å. Atoms tagged 0 stayed where the potentials put them, and those tagged 2 moved as one body. The undoped stacks' and crystalline oxides' values were calculated beforehand in the DFT code, with the same PAW files. A threshold shift is the vacuum step of a blank, which is the same stack with a layer of HfO₂, less this stack's. The blank's layer has as many cations as this one. What HSE06 adds to the blank is taken from a blank with eight. No cell was tested for whether bonds still join the silica to the hafnia.", "check_against_measurements": "At this dose the method failed its check. With La, Al and Y, mean shifts from the blank were 0.37 V off, where predicting no shift gives 0.29, though the three came out in the measured order. From the stack with no layer, which wasn't the check's zero, they were 0.20 V off. The measured values were interpolated or scaled from other doses, and the other elements and quantities are unchecked at this one. Measured with Ta alone, in other stacks: about +0.1 V from a cap of unknown dose (Sato et al., VLSI Symposium 2008).", "limits": "There is no silicon channel, gate metal or fixed charge, and the layer was put at the interface by hand. The potentials have no explicit long-range electrostatics. PET-MAD's energies favour large dipoles more than r²SCAN's do, so it probably exaggerates differences between layers. The slab's free faces can set its gap. The melt's height is fixed by an assumed volume for each oxide, which the added thickness mostly repeats.", "note": "This is one small glass. Its step scatters from glass to glass by 0.6 to 1.2 V, depending on the layer, so only the mean of many is a prediction. A state's shares are as the DFT code divides it among the atoms, and another division would give other shares.", "zero_of_the_shifts": "The blank only adds HfO₂ to HfO₂, which should shift nothing, yet its vacuum step lies 0.41 ± 0.05 V from that of the stack with no layer, for an unknown cause. So the zero of these shifts is unsure by about that much, and those from the blank were mostly more negative than the measured ones. This layer's mean shift is negative from the blank and positive from the stack with no layer, so the calculation doesn't show which way it moves a threshold.", "threshold_shift_of_all_cells_V": {"mean": -0.365, "standard_error": 0.061, "cells": 128, "mean_from_the_stack_with_no_layer": 0.045}, "r2SCAN": {"vacuum_step_hafnia_less_silica_eV": -1.311, "slab_gap_eV": 3.685, "highest_filled_state_shares": {"O": 0.95, "Si": 0.0, "Hf": 0.04, "Ta": 0.0}, "lowest_empty_state_shares": {"O": 0.33, "Si": 0.01, "Hf": 0.01, "Ta": 0.65}, "threshold_shift_V": 0.168, "largest_force_left_eV_per_angstrom": 0.068, "dopants": {"Ta": {"effective_coordination_number": 5.12, "oxygen_bond_angstrom": 1.944, "share_of_its_oxygens_on_Si": 0.2, "share_of_its_oxygens_on_Hf": 0.32}}, "Si_O_Si_bridges": 44, "oxygens_on_one_Si": 8, "O_O_bonds": 0}, "structure_from_the_learned_potentials": {"cell_angstrom": [10.5, 10.5, 31.0], "elements": "O O O O O O Si O Si Si Si O O O O O Si Si Si O O O O O O Si Si Si O O O Si O O O O Si O O O O Si O O O O Si Si O O Si Si O O Si O O O O O Si Si Si Si O O O Si O O O Si O O Hf O O Hf O Hf O O O Hf O Hf O O O O Hf O Hf Hf Hf Hf O O O O O O Hf O O O Hf O Hf O O O O Hf O O Hf Hf O O O Hf O O Hf O Hf O O O Hf Hf O O O Hf Hf O O O O Hf O O Ta O O Ta O O O O Ta O O O O Ta O Ta O O O Ta O O Ta O O O O O Ta Ta O Ta Ta O O O O O O O O Ta", "tags": "101110011011010001010010011000100001011110010000100011110011111001010101211122122221221112212111211211222111121122221212211221122111221221112221111111111111111111111111111111111111111111", "positions_angstrom": [[3.852, 0.815, 10.147], [5.072, 6.774, 6.333], [5.122, 4.038, 10.542], [6.416, 4.081, 13.13], [10.097, 6.654, 13.128], [7.881, 7.636, 5.996], [1.552, 8.604, 6.338], [5.214, 6.392, 9.887], [4.188, 5.148, 9.689], [4.148, 9.952, 6.171], [8.224, 9.375, 10.818], [2.734, 4.874, 10.45], [2.979, 3.093, 6.24], [3.43, 10.311, 12.339], [3.766, 5.393, 8.063], [9.77, 1.144, 8.428], [4.413, 2.364, 6.472], [3.404, 7.56, 14.342], [8.202, 1.289, 8.832], [4.941, 2.045, 12.254], [1.189, 4.68, 7.822], [5.832, 3.13, 6.164], [1.969, 8.339, 11.361], [2.469, 7.542, 7.203], [9.342, 5.638, 5.275], [9.943, 5.045, 12.889], [3.516, 8.799, 11.666], [9.357, 4.074, 5.722], [6.7, 7.83, 8.188], [0.802, 9.751, 7.202], [0.798, 6.858, 9.687], [0.252, 5.694, 8.683], [4.373, 0.968, 5.624], [9.897, 6.681, 7.683], [2.63, 5.498, 5.74], [9.614, 8.507, 10.894], [3.447, 0.871, 8.625], [8.111, 2.623, 9.788], [0.829, 9.766, 9.677], [5.491, 6.727, 16.567], [8.897, 4.657, 11.699], [7.42, 2.819, 6.444], [1.883, 1.278, 8.442], [2.406, 2.398, 11.693], [0.444, 3.66, 5.634], [4.423, 2.023, 8.06], [1.805, 4.212, 6.365], [0.62, 0.262, 8.441], [4.154, 8.611, 15.306], [3.784, 10.035, 7.764], [9.432, 7.019, 6.142], [6.34, 7.835, 6.61], [3.999, 7.764, 12.832], [10.046, 4.458, 9.555], [5.85, 7.859, 9.727], [0.977, 4.518, 12.518], [8.34, 2.939, 5.036], [7.462, 1.465, 7.377], [7.057, 8.253, 10.738], [4.547, 8.716, 10.369], [3.631, 1.282, 11.662], [9.237, 3.503, 10.602], [2.405, 4.051, 11.863], [3.541, 6.37, 6.788], [8.438, 3.956, 7.12], [7.865, 10.381, 9.554], [2.795, 9.296, 5.466], [5.151, 3.674, 12.175], [5.598, 9.187, 6.046], [8.227, 10.393, 12.085], [0.24, 7.899, 5.599], [0.666, 8.323, 10.392], [7.738, 3.176, 23.946], [1.111, 1.518, 22.001], [7.568, 6.641, 21.834], [3.607, 9.937, 20.227], [7.738, 10.177, 23.947], [3.9, 1.422, 24.444], [9.415, 10.408, 16.497], [1.234, 6.671, 25.539], [7.782, 1.424, 25.904], [10.266, 6.673, 24.145], [10.265, 3.173, 24.147], [7.253, 3.172, 21.95], [2.529, 4.922, 25.915], [1.235, 3.171, 25.539], [8.889, 8.428, 22.304], [3.633, 8.495, 22.315], [0.756, 3.142, 20.003], [7.782, 4.923, 25.902], [6.489, 3.17, 25.533], [6.4, 8.315, 22.086], [9.152, 4.922, 24.431], [2.25, 3.286, 21.692], [4.897, 5.06, 20.509], [10.107, 1.385, 20.616], [0.088, 1.421, 25.959], [8.821, 4.816, 22.25], [1.015, 5.055, 21.739], [5.342, 1.42, 25.964], [8.25, 2.67, 16.448], [8.951, 10.184, 20.42], [1.235, 10.17, 25.539], [0.088, 4.923, 25.961], [2.488, 6.675, 23.957], [6.305, 5.01, 22.107], [9.925, 4.799, 20.472], [9.145, 6.682, 20.484], [7.509, 10.133, 21.864], [10.264, 10.171, 24.148], [5.549, 3.942, 15.593], [5.625, 3.186, 20.597], [5.013, 10.171, 24.152], [6.488, 6.67, 25.532], [2.529, 1.425, 25.916], [5.341, 8.42, 25.964], [2.254, 6.804, 21.824], [9.152, 1.422, 24.432], [3.643, 1.499, 22.072], [2.487, 3.176, 23.956], [7.739, 6.675, 23.946], [10.144, 8.516, 20.601], [2.36, 8.67, 17.954], [2.53, 8.424, 25.913], [3.901, 8.421, 24.442], [6.149, 10.074, 20.315], [5.007, 8.352, 20.595], [5.342, 4.921, 25.964], [7.781, 8.423, 25.901], [8.906, 1.399, 22.317], [2.298, 10.252, 21.822], [5.027, 1.258, 20.372], [0.087, 8.42, 25.961], [5.013, 3.171, 24.152], [3.58, 4.855, 22.284], [6.489, 10.17, 25.534], [9.152, 8.421, 24.431], [9.486, 1.563, 18.49], [6.358, 1.34, 22.06], [5.049, 8.189, 18.591], [5.013, 6.67, 24.15], [3.9, 4.921, 24.443], [2.487, 10.177, 23.957], [1.082, 8.575, 22.088], [7.929, 2.647, 18.361], [3.164, 3.619, 17.003], [6.334, 6.552, 20.118], [10.439, 8.101, 14.299], [6.435, 1.711, 18.711], [4.212, 10.446, 17.425], [1.393, 0.745, 17.164], [8.629, 2.992, 20.373], [5.174, 8.86, 16.906], [7.858, 7.455, 18.032], [8.635, 8.105, 15.068], [3.018, 4.158, 19.904], [5.197, 4.96, 18.295], [7.427, 3.788, 14.812], [3.242, 1.695, 19.26], [8.796, 8.688, 16.853], [7.605, 5.226, 16.164], [7.932, 4.553, 18.695], [3.535, 6.048, 14.956], [6.88, 5.925, 17.784], [10.24, 9.815, 13.594], [10.069, 8.479, 18.477], [1.856, 4.12, 18.325], [0.359, 5.395, 18.672], [9.144, 4.428, 14.177], [3.723, 6.739, 20.496], [6.934, 9.405, 16.68], [3.749, 4.334, 12.755], [10.325, 1.623, 16.53], [1.143, 7.298, 18.05], [1.26, 7.318, 19.997], [2.621, 0.112, 18.461], [4.285, 5.055, 16.42], [9.806, 2.268, 11.662], [0.157, 7.658, 16.286], [1.824, 7.941, 14.286], [0.584, 3.249, 17.155], [2.502, 5.902, 17.583], [10.43, 1.714, 14.649], [1.063, 10.363, 20.026], [7.901, 1.984, 13.941], [9.308, 1.114, 13.12]]}, "structure_after_r2SCAN": {"cell_angstrom": [10.5, 10.5, 31.0], "elements": "O O O O O O Si O Si Si Si O O O O O Si Si Si O O O O O O Si Si Si O O O Si O O O O Si O O O O Si O O O O Si Si O O Si Si O O Si O O O O O Si Si Si Si O O O Si O O O Si O O Hf O O Hf O Hf O O O Hf O Hf O O O O Hf O Hf Hf Hf Hf O O O O O O Hf O O O Hf O Hf O O O O Hf O O Hf Hf O O O Hf O O Hf O Hf O O O Hf Hf O O O Hf Hf O O O O Hf O O Ta O O Ta O O O O Ta O O O O Ta O Ta O O O Ta O O Ta O O O O O Ta Ta O Ta Ta O O O O O O O O Ta", "tags": "101110011011010001010010011000100001011110010000100011110011111001010101211122122221221112212111211211222111121122221212211221122111221221112221111111111111111111111111111111111111111111", "positions_angstrom": [[3.882, 0.789, 10.128], [5.072, 6.774, 6.333], [5.159, 3.977, 10.432], [6.519, 4.115, 12.934], [10.245, 6.687, 12.848], [7.881, 7.636, 5.996], [1.552, 8.604, 6.338], [5.237, 6.367, 9.889], [4.223, 5.123, 9.656], [4.148, 9.952, 6.171], [8.198, 9.364, 10.786], [2.775, 4.829, 10.408], [2.979, 3.093, 6.24], [3.502, 10.26, 12.288], [3.766, 5.393, 8.063], [9.77, 1.144, 8.428], [4.413, 2.364, 6.472], [3.517, 7.572, 14.094], [8.202, 1.289, 8.832], [5.03, 2.009, 12.19], [1.189, 4.68, 7.822], [5.832, 3.13, 6.164], [1.978, 8.36, 11.285], [2.469, 7.542, 7.203], [9.342, 5.638, 5.275], [10.056, 5.073, 12.753], [3.542, 8.793, 11.519], [9.357, 4.074, 5.722], [6.7, 7.83, 8.188], [0.802, 9.751, 7.202], [0.806, 6.844, 9.682], [0.252, 5.694, 8.683], [4.373, 0.968, 5.624], [9.897, 6.681, 7.683], [2.63, 5.498, 5.74], [9.58, 8.476, 10.814], [3.447, 0.871, 8.625], [8.07, 2.635, 9.755], [0.804, 9.777, 9.677], [5.6, 6.83, 16.25], [8.962, 4.628, 11.631], [7.42, 2.819, 6.444], [1.883, 1.278, 8.442], [2.47, 2.346, 11.688], [0.444, 3.66, 5.634], [4.423, 2.023, 8.06], [1.805, 4.212, 6.365], [0.62, 0.262, 8.441], [4.282, 8.678, 14.974], [3.784, 10.035, 7.764], [9.432, 7.019, 6.142], [6.34, 7.835, 6.61], [4.087, 7.686, 12.577], [10.021, 4.454, 9.475], [5.85, 7.84, 9.695], [1.059, 4.474, 12.448], [8.34, 2.939, 5.036], [7.462, 1.465, 7.377], [7.017, 8.258, 10.74], [4.527, 8.725, 10.194], [3.7, 1.246, 11.649], [9.249, 3.489, 10.515], [2.482, 3.997, 11.816], [3.541, 6.37, 6.788], [8.438, 3.956, 7.12], [7.852, 10.37, 9.522], [2.795, 9.296, 5.466], [5.23, 3.637, 12.063], [5.598, 9.187, 6.046], [8.236, 10.384, 12.041], [0.24, 7.899, 5.599], [0.648, 8.319, 10.357], [7.829, 3.356, 23.59], [1.211, 1.664, 21.666], [7.678, 6.809, 21.483], [3.722, 10.087, 19.867], [7.828, 10.357, 23.591], [3.99, 1.602, 24.088], [9.493, 10.537, 16.172], [1.325, 6.851, 25.183], [7.872, 1.604, 25.548], [10.357, 6.853, 23.789], [10.356, 3.353, 23.791], [7.36, 3.332, 21.604], [2.619, 5.102, 25.559], [1.325, 3.351, 25.183], [8.99, 8.595, 21.947], [3.735, 8.675, 21.956], [0.866, 3.295, 19.682], [7.872, 5.104, 25.546], [6.579, 3.351, 25.177], [6.503, 8.477, 21.735], [9.242, 5.102, 24.075], [2.348, 3.438, 21.371], [5.004, 5.21, 20.199], [10.224, 1.533, 20.272], [0.179, 1.602, 25.603], [8.925, 4.979, 21.893], [1.125, 5.232, 21.384], [5.433, 1.601, 25.609], [8.387, 2.794, 16.168], [9.065, 10.339, 20.08], [1.325, 10.351, 25.183], [0.178, 5.103, 25.605], [2.579, 6.855, 23.602], [6.413, 5.176, 21.78], [10.035, 4.961, 20.137], [9.26, 6.842, 20.139], [7.61, 10.298, 21.511], [10.355, 10.351, 23.792], [5.689, 3.989, 15.391], [5.769, 3.35, 20.236], [5.103, 10.352, 23.796], [6.579, 6.85, 25.176], [2.62, 1.605, 25.56], [5.432, 8.6, 25.608], [2.362, 6.972, 21.474], [9.242, 1.602, 24.076], [3.74, 1.689, 21.691], [2.577, 3.356, 23.6], [7.83, 6.855, 23.59], [10.253, 8.674, 20.254], [2.512, 8.767, 17.609], [2.62, 8.604, 25.557], [3.992, 8.601, 24.086], [6.258, 10.239, 19.967], [5.116, 8.513, 20.248], [5.432, 5.101, 25.608], [7.871, 8.603, 25.545], [8.996, 1.579, 21.96], [2.407, 10.41, 21.464], [5.147, 1.431, 20.004], [0.178, 8.6, 25.605], [5.103, 3.351, 23.796], [3.68, 5.024, 21.944], [6.579, 10.35, 25.178], [9.243, 8.601, 24.075], [9.59, 1.697, 18.18], [6.454, 1.504, 21.704], [5.214, 8.33, 18.247], [5.104, 6.851, 23.794], [3.99, 5.101, 24.087], [2.577, 10.358, 23.601], [1.182, 8.75, 21.743], [8.03, 2.8, 18.07], [3.274, 3.701, 16.717], [6.452, 6.702, 19.777], [10.574, 8.156, 13.999], [6.533, 1.85, 18.358], [4.334, 10.572, 17.051], [1.497, 0.832, 16.817], [8.754, 3.141, 20.029], [5.299, 8.985, 16.552], [7.971, 7.625, 17.728], [8.775, 8.179, 14.743], [3.145, 4.274, 19.595], [5.289, 5.11, 18.014], [7.553, 3.881, 14.607], [3.353, 1.829, 18.868], [8.916, 8.806, 16.522], [7.698, 5.367, 15.911], [8.012, 4.704, 18.388], [3.646, 6.073, 14.696], [6.962, 6.107, 17.512], [10.43, 9.893, 13.327], [10.207, 8.627, 18.137], [1.967, 4.234, 18.025], [0.478, 5.538, 18.346], [9.296, 4.546, 14.083], [3.841, 6.895, 20.16], [7.049, 9.518, 16.285], [3.841, 4.284, 12.676], [10.44, 1.74, 16.245], [1.271, 7.416, 17.72], [1.38, 7.473, 19.665], [2.751, 0.227, 18.104], [4.407, 5.119, 16.162], [9.915, 2.239, 11.445], [0.259, 7.752, 15.989], [1.95, 7.962, 14.074], [0.697, 3.363, 16.867], [2.622, 6.001, 17.272], [10.577, 1.818, 14.376], [1.188, 10.52, 19.67], [8.034, 2.082, 13.722], [9.407, 1.143, 12.929]]}, "run_times": ["melt and quench of 2 cells with the learned potential PET-MAD, 64 runs (186 atoms): 2,757 to 5,511 s each on 4 vCPUs (AMD EPYC, Intel Xeon).", "r²SCAN relaxation, 128 runs (186 atoms): 140 to 1,916 s each on 16 vCPUs (AMD EPYC, Intel Xeon).", "HSE06 single point, 4 runs (186 atoms): 699 to 1,373 s each on 16 vCPUs (AMD EPYC, Intel Xeon)."]}